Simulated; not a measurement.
{"material": "amorphous Si₈₀Al₂₀ oxide", "nominal_atomic_percent": {"Al": 6.9, "O": 65.52, "Si": 27.59}, "how_its_cells_were_made": "The learned potential PET-MAD-S 1.6 cooled 6 melts of about 100 atoms (starting temperature 4100 to 4400 K) at 90 to 97 K/ps, with its pressure corrected to DFT's, to 45% of their starting temperature, and then to 300 K in a few ps. VASP, in r²SCAN+rVV10 without spin, then relaxed each glass's atoms and volume at 0 K. Springs kept the hot anions from pairing. So fast a quench leaves more disorder than a real glass has, and the composition may really crystallise or unmix.", "cells": 6, "density": {"method": "The volume that VASP's r²SCAN+rVV10 gave after the learned potential's quench.", "known_error": "It was 4% from the measured density (root mean square) in 45 oxide glasses and dense films.", "g_per_cm3": 2.31}, "thermal_conductivity": {"method": "Calculated by the harmonic theory of Allen and Feldman, in r²SCAN+rVV10 without spin, by our plane-wave PAW DFT code. That relaxed each cell's atoms again at its volume, to 0.003 eV/Å, and found its force constants by perturbation theory, at 500 eV and Γ. They were interpolated to 4×4×4 wavevectors, with the long-ranged forces of the Born charges. A mode's diffusivity sums its couplings to the others by the heat flux, and we gave that sum's delta function a Gaussian's standard deviation of 1.4 to 1.6 meV, which is four spacings of the lower half of the modes. The modes have Bose–Einstein statistics, and the structure is frozen at every temperature. Anharmonicity, the long free paths of sound waves, any electrons' heat and a film's interfaces are left out.", "known_error": "It usually reads low, and it failed its check on films. For about 55 bulk oxide glasses at room temperature, it gave a median 0.8 of the measured value, and 0.65 to 1.1 for eight in ten. About a quarter of those were measured as diffusivities, which we multiplied by our own heat capacities. For 19 oxide and nitride films the median was 0.8 too, but that range was 0.5 to 1.6, and it predicted the changes between one laboratory's films no better than assuming none. In–Zn and In–Ga–Zn oxides read 0.45 to 0.75, and no oxide of Hf or Zr could be checked. Other temperatures are nearly unchecked, and the cold values can be much lower still, as Si₃N₄'s was at 100 K.", "numerical_tests": "In tests on three to fourteen oxide cells each, other k-points, a higher cutoff or HSE06 moved the value at 300 K by under 2%. Twice the atoms moved Al₂O₃'s by 2%, and SiO₂'s by −1 ± 8%. VASP's force constants, with our own sum, agreed within 3% in two cells.", "at_300_k_w_per_m_k": 0.95, "its_standard_error_over_the_cells": 0.02, "by_cell_at_300_k_w_per_m_k": {"1": 0.858, "2": 0.968, "3": 0.938, "4": 1.0, "5": 0.971, "6": 0.966}, "thermal_diffusivity_at_300_k_mm2_per_s": 0.553, "by_temperature_w_per_m_k": {"100 K": 0.463, "150 K": 0.651, "200 K": 0.782, "250 K": 0.878, "300 K": 0.95, "400 K": 1.05, "500 K": 1.11, "600 K": 1.15}}, "minimum_thermal_conductivity": {"method": "Cahill and Pohl's formula, for comparison, with the speeds of sound from Voigt's averages of VASP's r²SCAN+rVV10 elastic constants. For those a learned potential proposed how the ions follow a strain.", "known_error": "For about 75 oxides and nitrides, the value at 300 K was a median 1.0 times the measured one, and 0.7 to 1.6 for eight in ten. Such cells' Young's moduli average about a fifth under the measured ones, so the speeds are probably a tenth low.", "longitudinal_and_transverse_speeds_km_per_s": [6.1, 3.56], "at_300_k_w_per_m_k": 1.1, "at_high_temperature_w_per_m_k": 1.2}, "thermodynamics": {"method": "Our harmonic sums over the same r²SCAN+rVV10 modes of our DFT code, at constant volume.", "known_error": "They weren't checked against measurements. They leave out anharmonicity, expansion, the glass transition and the configurational entropy.", "heat_capacity_j_per_g_k": {"100 K": 0.26, "150 K": 0.414, "200 K": 0.544, "250 K": 0.653, "300 K": 0.744, "400 K": 0.883, "500 K": 0.978, "600 K": 1.04}, "vibrational_entropy_at_300_k_j_per_k_and_mole_of_atoms": 14.1, "zero_point_energy_mev_per_atom": 102.0}, "vibrations": {"method": "Our sums over the same harmonic r²SCAN+rVV10 modes and Allen–Feldman diffusivities of our DFT code, with the cells pooled. A participation ratio is 1 where all atoms share a mode's energy equally.", "known_error": "They weren't checked against measurements. In four cells of various glasses, VASP's wavenumbers agreed within about 5 cm⁻¹ (root mean square). So small a cell describes the lowest band poorly, and overstates a localised mode's participation ratio.", "columns": ["per cent of the modes", "their mean diffusivity in mm²/s", "per cent of the conductivity at 300 K", "their mean participation ratio at Γ", "per cent of the infrared intensity at Γ, by the Born charges of every cell"], "by_wavenumber_per_cm": {"0 to 100": [5.7, 0.971, 16.4, 0.46, 0.1], "100 to 200": [11.3, 0.856, 27.8, 0.51, 0.4], "200 to 300": [12.4, 0.632, 21.0, 0.48, 1.5], "300 to 400": [13.5, 0.47, 15.2, 0.49, 4.7], "400 to 500": [11.4, 0.341, 8.2, 0.45, 10.7], "500 to 600": [6.2, 0.302, 3.3, 0.36, 3.8], "600 to 700": [5.6, 0.378, 3.0, 0.33, 4.6], "700 to 800": [7.2, 0.296, 2.4, 0.3, 6.1], "800 to 900": [6.5, 0.165, 1.0, 0.22, 7.9], "900 to 1000": [2.8, 0.051, 0.1, 0.07, 8.5], "1000 to 1100": [7.7, 0.169, 0.6, 0.18, 34.5], "1100 to 1200": [7.1, 0.268, 0.7, 0.22, 14.4], "1200 to 1300": [2.5, 0.225, 0.2, 0.11, 2.9]}}, "dielectric_response": {"method": "Perturbation theory in r²SCAN+rVV10 by our DFT code, on a shifted 2×2×2 mesh, with the ions' part from the harmonic modes at Γ. One soft mode can dominate that part in a cell, so these are medians over every cell.", "known_error": "These weren't themselves checked against measurements. In 356 oxide cells both constants were a median 2% above those of a method in VASP, whose static constant erred by about 25% against measured oxides. That one was 1.6 to 1.8 times too high for five of nine films with much La or Zr, and only 0.4 to 0.6 of the four highest measured constants, those of Nb₂O₅, SrTa₂O₆, LaLuO₃ and a bismuth borate.", "electronic_dielectric_constant": 2.23, "static_dielectric_constant": 4.37, "mean_born_charges_e": {"Al": 2.68, "O": -1.63, "Si": 3.19}}, "run_times": ["r²SCAN+rVV10 relaxation, perturbation theory with a field and Allen–Feldman sums in our DFT code, 6 runs (96 to 104 atoms): 402 to 484 s each on 16 vCPUs (AMD EPYC)."]}